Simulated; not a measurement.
{"material": "amorphous Al₅₇B₃₅Si₈ oxide", "family": "silicate glasses and oxynitrides", "design": {"base": "Al", "second": "Si", "second_percent": 8, "third": "B", "third_percent": 35, "fourth": null, "fourth_percent": 0, "nitrogen": 0}, "nominal_atomic_percent": {"Al": 22.44, "B": 13.78, "O": 60.63, "Si": 3.15}, "method": "One cell of this glass, which learned potentials quenched from the melt and DFT then relaxed. One cell's values scatter about the glass's. Springs kept the hot anions from pairing. So fast a quench leaves more disorder than a real glass has, and the composition may really crystallise or unmix. VASP then calculated the cells in r²SCAN+rVV10 at one k-point, without spin. A cell counts as relaxed if no force is over 0.15 eV/Å. A learned potential proposes how the ions follow a strain or a field, and directions in which it slides are pinned. That can leave one cell's modulus a fifth too high. The moduli are Voigt's averages, an upper bound. Neighbours are counted within 1.32 times the cation's usual distance to its three nearest anions, and their means are over the cations. The mean bond length averages each kind of bond's median. The formation energy is from the elements' crystals and molecules, whose runs had their own cutoff and k-meshes, with no correction. The electrons' responses are plain r²SCAN's. The spectrum is of independent electrons on a finer mesh, with the empty bands raised by HSE06's shift. Tauc's line is fitted where α is 30,000 to 200,000 per cm, and no gap is given where it ends well below the cells' lowest transitions. The index is at 633 nm, from ε∞ in a finite field, with that spectrum's dispersion.", "check_against_measurements": {"summary": "Against measurements on dense films and bulk glasses of oxides and oxynitrides, this method's mean error, and its root-mean-square error in a change, were: density 1% low and 5% (45 cases); Young's modulus 18% low and 21% (29 cases); index 1% high and 3% (34 cases); dielectric constant κ 3% low and 37% (76 cases); Tauc gap 13% low and 23% (31 cases, and 1 with no value). Over amorphous materials of all sorts, they were 1% high and 2% for 50 bond lengths, and 1% high and 13% for 53 coordination numbers. No formation energy or thermal conductivity was compared.", "properties": {"density": {"bar": "met", "least_change_taken_as_resolved": "12%"}, "Young's modulus": {"bar": "missed, with an error in a change of 21% (23% among films), against a bar of 11% and 64% for predicting no change", "least_change_taken_as_resolved": "26%"}, "refractive index": {"bar": "missed, with an error in a change of 4.1% among films, against a bar of 3.5% and 19% for predicting no change", "least_change_taken_as_resolved": "7%"}, "dielectric constant κ": {"bar": "missed, with an error in a change of 37% (45% among films), against a bar of 15% and 90% for predicting no change", "least_change_taken_as_resolved": "45%"}, "Tauc gap": {"bar": "missed, with an error in a change of 23%, against a bar of 9% and 39% for predicting no change", "least_change_taken_as_resolved": "26%"}, "mean bond length": {"bar": "missed, with an error in a change of 2.7% among films, against a bar of 2% and 22% for predicting no change", "least_change_taken_as_resolved": "4%"}, "mean coordination number": {"bar": "missed, with an error in a change of 13% (15% among films), against a bar of 10% and 69% for predicting no change", "least_change_taken_as_resolved": "17%"}}}, "atoms_in_the_cell": {"Al": 22, "B": 14, "O": 60, "Si": 3}, "density_g_per_cm3": 2.749, "youngs_modulus_gpa": 127.121, "mean_coordination": 4.051, "mean_bond_length_angstrom": 1.674, "formation_energy_ev_per_atom": -2.93, "static_dielectric_constant": 6.44, "refractive_index": 1.611, "tauc_gap_ev": 6.512, "bulk_modulus_gpa": 88.633, "shear_modulus_gpa": 50.406, "electronic_dielectric_constant": 2.562, "hse06_gap_between_levels_at_gamma_ev": 6.202, "failures": [], "structure_from_the_learned_potential": {"cubic_cell_side_angstrom": 10.281, "positions_angstrom": {"Al": [[5.343, 0.618, 9.762], [8.622, 0.998, 2.774], [3.619, 3.743, 8.196], [5.57, 8.855, 2.761], [4.671, 7.715, 7.993], [9.313, 1.989, 7.525], [3.67, 8.742, 0.484], [8.25, 0.431, 10.144], [5.645, 4.68, 6.749], [2.833, 5.499, 5.648], [6.785, 8.252, 0.039], [8.906, 5.598, 3.671], [0.885, 6.467, 1.893], [3.851, 6.89, 3.317], [7.285, 5.949, 8.504], [5.634, 4.596, 3.804], [6.584, 5.903, 1.569], [1.64, 8.604, 8.355], [6.715, 2.577, 8.278], [8.805, 7.379, 5.882], [3.075, 8.706, 5.939], [0.55, 3.498, 1.948]], "B": [[5.453, 0.072, 6.814], [10.124, 4.176, 5.709], [0.278, 9.858, 6.261], [6.112, 7.103, 5.034], [2.674, 4.639, 3.194], [0.574, 1.837, 5.078], [4.975, 1.436, 2.95], [0.408, 0.92, 1.182], [1.657, 1.881, 8.413], [9.526, 8.392, 3.114], [2.913, 0.801, 4.246], [1.025, 4.201, 7.41], [9.077, 7.997, 8.583], [2.583, 0.497, 10.211]], "O": [[5.822, 0.71, 5.669], [8.182, 8.817, 9.234], [10.076, 5.104, 2.449], [0.171, 8.004, 2.202], [6.64, 7.845, 1.788], [7.708, 2.145, 6.682], [8.209, 1.704, 8.932], [2.275, 9.309, 9.828], [4.966, 8.213, 9.668], [3.918, 8.259, 2.12], [7.798, 1.719, 4.095], [0.772, 3.822, 0.269], [2.008, 3.038, 7.662], [3.797, 1.604, 3.581], [4.733, 9.137, 6.785], [3.949, 0.257, 0.467], [9.648, 8.919, 6.127], [7.158, 6.507, 10.147], [5.118, 3.089, 7.654], [1.252, 4.757, 6.031], [5.304, 7.796, 4.144], [0.44, 1.38, 8.438], [5.849, 2.283, 10.016], [0.091, 8.108, 8.715], [5.532, 2.662, 2.459], [1.694, 1.409, 4.513], [2.322, 5.976, 2.864], [9.98, 3.638, 7.109], [9.776, 0.126, 0.622], [7.296, 5.291, 3.182], [1.611, 6.382, 0.331], [3.818, 4.977, 6.934], [1.554, 9.557, 6.76], [6.023, 3.403, 5.14], [10.274, 3.057, 4.806], [1.726, 0.983, 0.94], [9.19, 7.344, 4.043], [2.742, 1.349, 9.056], [8.954, 9.611, 3.196], [5.76, 6.412, 7.746], [2.951, 7.693, 7.623], [3.0, 7.151, 5.03], [3.25, 4.448, 9.719], [5.742, 5.786, 5.246], [8.581, 6.965, 7.729], [5.649, 0.283, 2.79], [7.167, 4.34, 7.898], [2.103, 3.588, 2.687], [7.777, 1.69, 1.351], [10.184, 0.961, 5.997], [4.99, 5.694, 2.471], [3.184, 9.829, 4.609], [9.229, 5.224, 5.355], [6.635, 10.023, 0.243], [10.206, 1.82, 2.211], [3.591, 4.622, 4.248], [1.124, 5.179, 8.366], [5.741, 0.58, 8.049], [6.922, 4.27, 0.908], [7.133, 7.693, 5.616]], "Si": [[6.844, 1.984, 5.327], [6.559, 2.768, 1.145], [1.716, 4.946, 9.869]]}}, "structure_relaxed_by_dft": {"cubic_cell_side_angstrom": 10.263, "positions_angstrom": {"Al": [[5.331, 0.619, 9.751], [8.603, 1.004, 2.769], [3.616, 3.718, 8.181], [5.571, 8.85, 2.759], [4.656, 7.687, 7.979], [9.293, 1.979, 7.516], [3.653, 8.718, 0.486], [8.234, 0.413, 10.121], [5.636, 4.663, 6.731], [2.831, 5.472, 5.627], [6.764, 8.24, 0.041], [8.888, 5.594, 3.659], [0.908, 6.473, 1.901], [3.856, 6.885, 3.314], [7.275, 5.924, 8.492], [5.617, 4.57, 3.789], [6.577, 5.896, 1.563], [1.637, 8.579, 8.34], [6.705, 2.568, 8.269], [8.799, 7.344, 5.87], [3.062, 8.683, 5.925], [0.543, 3.495, 1.935]], "B": [[5.441, 0.058, 6.804], [10.097, 4.181, 5.699], [0.279, 9.838, 6.249], [6.106, 7.094, 5.034], [2.687, 4.617, 3.169], [0.553, 1.845, 5.064], [4.965, 1.446, 2.949], [0.403, 0.92, 1.183], [1.656, 1.868, 8.388], [9.528, 8.397, 3.118], [2.892, 0.802, 4.235], [1.023, 4.195, 7.393], [9.054, 7.988, 8.568], [2.581, 0.503, 10.196]], "O": [[5.804, 0.702, 5.66], [8.153, 8.815, 9.215], [10.074, 5.108, 2.451], [0.233, 8.019, 2.239], [6.638, 7.83, 1.791], [7.692, 2.12, 6.677], [8.196, 1.698, 8.924], [2.268, 9.295, 9.809], [4.955, 8.199, 9.651], [3.923, 8.251, 2.121], [7.78, 1.723, 4.086], [0.737, 3.827, 0.253], [2.002, 3.033, 7.641], [3.784, 1.612, 3.58], [4.717, 9.105, 6.772], [3.943, 0.254, 0.477], [9.647, 8.882, 6.108], [7.147, 6.501, 10.129], [5.109, 3.063, 7.635], [1.248, 4.751, 6.008], [5.304, 7.797, 4.142], [0.439, 1.364, 8.417], [5.833, 2.283, 10.0], [0.086, 8.11, 8.707], [5.525, 2.684, 2.464], [1.68, 1.422, 4.51], [2.333, 5.965, 2.858], [9.954, 3.628, 7.097], [9.753, 0.121, 0.626], [7.284, 5.26, 3.172], [1.62, 6.382, 0.331], [3.808, 4.951, 6.92], [1.56, 9.547, 6.755], [6.007, 3.392, 5.14], [10.232, 3.066, 4.785], [1.722, 0.997, 0.937], [9.158, 7.336, 4.021], [2.75, 1.348, 9.03], [8.94, 9.609, 3.194], [5.748, 6.386, 7.738], [2.939, 7.661, 7.609], [3.004, 7.127, 5.017], [3.238, 4.424, 9.703], [5.727, 5.772, 5.23], [8.564, 6.947, 7.721], [5.644, 0.296, 2.791], [7.159, 4.321, 7.876], [2.11, 3.58, 2.638], [7.759, 1.689, 1.35], [10.15, 0.962, 5.984], [4.982, 5.686, 2.462], [3.147, 9.805, 4.594], [9.21, 5.249, 5.357], [6.617, 10.008, 0.259], [10.179, 1.825, 2.215], [3.598, 4.59, 4.233], [1.123, 5.184, 8.342], [5.726, 0.562, 8.043], [6.928, 4.272, 0.888], [7.125, 7.676, 5.629]], "Si": [[6.827, 1.972, 5.321], [6.553, 2.775, 1.142], [1.706, 4.942, 9.85]]}}, "run_times": ["melt and quench on the learned potential PET-MAD-S 1.6 (with VASP's single points, to correct its pressure), 6 runs (99 to 102 atoms): 2,684 to 7,540 s each on 4 vCPUs (AMD EPYC, Intel Xeon).", "r²SCAN+rVV10 relaxation in VASP, 6 runs (99 to 102 atoms): 184 to 380 s each on 16 vCPUs (AMD EPYC, Intel Xeon).", "r²SCAN response to a field in VASP, 4 runs (99 atoms): 512 to 1,149 s each on 16 vCPUs (AMD EPYC).", "r²SCAN+rVV10 force constants in VASP, 4 runs (99 atoms): 500 to 594 s each on 16 vCPUs (AMD EPYC).", "r²SCAN+rVV10 elastic constants in VASP, 5 runs (99 to 102 atoms): 568 to 867 s each on 16 vCPUs (AMD EPYC, Intel Xeon).", "HSE06 levels in VASP, 4 runs (99 atoms): 97 to 140 s each on 16 vCPUs (AMD EPYC, Intel Xeon).", "r²SCAN optical spectrum in VASP, 4 runs (99 atoms): 216 to 522 s each on 16 vCPUs (AMD EPYC, Intel Xeon).", "r²SCAN+rVV10 elastic constants in VASP, with no result: 701 s on 16 vCPUs (AMD EPYC)."]}